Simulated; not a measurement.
{"formula": "WSe2", "space_group": "P-6m2", "property": "one free layer's structure and bands, and the energy to peel it off the crystal", "method": {"name": "r²SCAN+rVV10, with HSE06 for the gap that is marked so", "program": "dft", "known_error": "In our tests its exfoliation energies lay within the wide scatter of measurements for three crystals and 35% under the one measurement for a fourth, the gaps of 11 monolayers were on average a fifth narrower than tunnelling spectra give on a substrate (which itself narrows them), and the ionisation energies of three dichalcogenides were within 0.15 eV of the usual values on a substrate, so that with the narrow gaps their affinities came out 0.4 to 0.6 eV too large, while wide-gap BN's ionisation energy was 1.5 eV too small. Those tests were all without HSE06."}, "notes": ["The layer's other figures leave out spin–orbit coupling.", "The shortest contact between the crystal's layers is Se–Se.", "The layer was relaxed with about 14 Å of vacuum between its images, keeping its symmetry, and wasn't tested for distortions or unstable vibrations. Its cell is converged to about 0.3% by its stress, with any steps made between relaxations in fixed cells.", "The space group and the ground state are the bulk crystal's, as are the sizes of the errors in the later notes, though their warnings about the method hold for the layer too.", "The remaining notes are on the crystal's structure and ground state.", "The gap in r²SCAN+rVV10 is typically 20 to 30% too narrow, by our tests.", "With spin–orbit coupling a gap in r²SCAN+rVV10 is usually too narrow, so it needn't be nearer the real one than the gap without."], "caution": "Some of these results are doubtful; see the notes after them.", "structure": {"free_layer": {"layer_group_in_its_standard_setting": "p-6m2", "cell": {"a": 3.303, "b": 3.303, "gamma": 120.0}, "columns": ["element", "x", "y", "height_Å"], "atoms": [["W", 0.0, 0.0, 0.0], ["Se", 0.6667, 0.3333, -1.664], ["Se", 0.6667, 0.3333, 1.664]], "relaxed_in": "r²SCAN+rVV10"}, "bulk_crystal": {"cell": {"a": 3.303, "c": 26.503}, "sites": [["W", "1a", 0, 0, 0], ["W", "1d", "1/3", "2/3", 0.5], ["W", "2g", 0, 0, 0.2517], ["Se", "2g", 0, 0, 0.4372], ["Se", "2h", "1/3", "2/3", 0.0628], ["Se", "2i", "2/3", "1/3", 0.1889], ["Se", "2i", "2/3", "1/3", 0.3145]], "relaxed_in": "r²SCAN+rVV10", "starting_structure": "a calculated one from the Open Quantum Materials Database"}}, "values": {"exfoliation_energy_meV_per_Å2": 21.5, "exfoliation_energy_meV_per_atom": 68, "exfoliation_energy_from_a_better_stacking_meV_per_Å2": 22.8, "layer_band_gap_eV": 1.69, "layer_gap_is_direct": true, "layer_valence_top_at": "K", "layer_conduction_bottom_at": "K", "layer_band_gap_hse06_eV": 2.02, "layer_band_gap_with_spin_orbit_eV": 1.4, "layer_ionisation_energy_eV": 5.35, "layer_electron_affinity_eV": 3.66, "layer_magnetic_order": "none", "layer_thickness_between_outermost_nuclei_Å": 3.33, "layer_strain_when_freed_percent": 0.0, "layer_spacing_in_the_crystal_Å": 6.63, "shortest_contact_between_layers_Å": 3.77}, "ground_state": {"method": "r²SCAN+rVV10", "program": "dft", "energy_above_hull_meV_per_atom": 5, "magnetic_order": "none"}, "notes_on_the_results": {"notes": ["By an estimate from runs of rigid layers, the crystal would gain 1.3 meV/Å² by sliding its layers to another stacking.", "Where the edges lie is less sure than the gap, since other valleys may come close.", "In HSE06, by the DFT code, at the same positions and without spin–orbit coupling, the layer's gap is 2.02 eV, direct or nearly so. The crystal's gap in HSE06 is 1.57 eV.", "In the DFT code's r²SCAN+rVV10, the layer's gap is 1.40 eV with spin–orbit coupling and 1.69 eV without.", "The remaining notes are on the crystal's structure and ground state.", "The crystal lies 5 meV per atom above another structure of this formula, a measured one (COD 9012193) in space group P6_3/mmc."]}, "run_times": {"this_property": ["r²SCAN+rVV10 single point, 10 runs: from 5 s (3 atoms, 49 k-points, cell with vacuum) to 22 s (12 atoms, 49 k-points) on 4 vCPUs (AMD EPYC), summing to 2.0 min.", "r²SCAN+rVV10 relaxation in a fixed cell, 6 runs (3 atoms, 49 k-points, cell with vacuum): from 6 s (2 steps) to 7 s (4 steps) on 4 vCPUs (AMD EPYC), summing to 40 s.", "r²SCAN+rVV10 single point with band energies, 4 runs (3 atoms, 49 k-points, cell with vacuum): from 9 s (bands at 21 k-points) to 14 s (bands at 64 k-points) on 4 vCPUs (AMD EPYC), summing to 44 s.", "HSE06 single point with band energies, 2 runs: 11 s (3 atoms, 98 k-points, bands at 3 k-points, cell with vacuum) and 42 s (12 atoms, 64 k-points, bands at 2 k-points) on 16 vCPUs (AMD EPYC).", "r²SCAN+rVV10+SOC single point with band energies (3 atoms, 72 k-points, bands at 10 k-points, cell with vacuum): 17 s on 4 vCPUs (AMD EPYC).", "r²SCAN+rVV10+SOC single point with band energies (3 atoms, 72 k-points, with a search for the band edges over many further k-points, cell with vacuum): 9 s on 16 vCPUs (AMD EPYC).", "Together these used 31 vCPU-minutes."]}}